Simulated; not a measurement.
{"formula": "AgBiF4", "space_group": "P4/mmm", "property": "lattice thermal conductivity", "of": {"temperature_K": 300}, "method": {"name": "the phonons' Boltzmann equation with three-phonon, four-phonon and isotope scattering, and wave-like tunnelling between branches, on forces from r²SCAN", "program": "The DFT code, phono3py 4.13 and FourPhonon 1.3, with our own scripts for the force constants", "known_error": "In our tests near 300 K, some in PBEsol, crystals that were too anharmonic for this method or had imaginary modes came out at 0.3 to 4 times the measured value."}, "notes": ["The crystal is taken as perfectly ordered, and any mixing of its elements on one kind of site, as in a solid solution, would usually lower the conductivity, and greatly if their masses differ widely.", "Wavevectors q are in the reciprocal axes of the conventional cell.", "The vibrations are calculated without spin–orbit coupling, which can shift them with such heavy atoms.", "The remaining notes are on the crystal's structure and ground state.", "r²SCAN puts Cu's and Ag's filled d levels too high, so such a compound's gap is typically 1 to 2 eV too narrow, and can close.", "With spin–orbit coupling a gap in r²SCAN is usually too narrow, so it needn't be nearer the real one than the gap without."], "caution": "Some of these results are doubtful; see the notes after them.", "values": {"conductivity_W_per_m_K": null}, "structure": {"cell": {"a": 3.957, "c": 5.816}, "sites": [["Ag", "1a", 0, 0, 0], ["Bi", "1d", 0.5, 0.5, 0.5], ["F", "4i", 0, 0.5, 0.2734]], "relaxed_in": "r²SCAN", "starting_structure": "a calculated one, made by putting other elements into a structure from the Materials Project or the Crystallography Open Database and relaxing it with the learned potential PET-OMat"}, "ground_state": {"method": "r²SCAN", "program": "dft", "energy_above_hull_meV_per_atom": 19, "magnetic_order": "none"}, "notes_on_the_results": {"notes": ["The conductivity isn't settled, since at 300 K the calculated widths of its phonons are on average 17.0% of their frequencies, counting none as over 100%, and we trust this perturbation theory only up to 8%. The fitted force constants give no imaginary phonon.", "The solution itself came to 1.53 W/(m K), as a mean over directions. That and the figures below may be far off, and count as no values. In our tests, crystals that were too anharmonic mostly came out at 0.4 to 0.9 times their measured conductivities, but CuI at 4 times. The force constants were fitted to the forces in 108 randomly displaced supercells, with Born charges found by perturbation theory with r²SCAN.", "By direction, the solution came to 1.75 W/(m K) in the plane of a and b, and 1.09 along c.", "The heat capacity is 2.53 MJ/(m³ K). In displacements as large as classical thermal motion's, the cubic forces are 23% of the harmonic ones. The strongest bonds set that figure, which says little of a loosely held atom. Over all the modes, most of which carry little heat, the phonons' widths are on average 17.0% of their frequencies. Four-phonon collisions make 20% of the scattering of those that carry the heat.", "Half of the heat is carried by phonons below 53 cm⁻¹, and nine tenths below 215, in a spectrum that reaches 417. Half is carried by free paths of over 2.3 nm, in modes that hold 4.0% of the heat capacity. Half is carried by phonons that are faster than 2.0 km/s, and half by those that live longer than 1.3 ps. These medians follow whichever modes still carry the heat, so more scattering can raise them.", "By frequency, in steps of 50 cm⁻¹ from zero, the shares of the heat are 46, 25, 9, 7, 7 and 4%, with 2% above 300. By branch, counted from the lowest at each wavevector, the first 6 carry 16, 24, 19, 8, 6 and 3%, and the other 12 together 25%.", "These are the 8 modes with the largest shares of the heat on this mesh of 2,025 wavevectors, each with its number of equivalent wavevectors, its frequency, speed and lifetime, and their joint share: branch 3 at q = (1/15, 0, 1/9), ×8, 32 cm⁻¹, 3.7 km/s, 7.6 ps, 3.0%; branch 2 at q = (1/15, 0, 0), ×4, 12 cm⁻¹, 2.0 km/s, 47 ps, 3.0%; branch 3 at q = (0, 0, 1/9), ×2, 24 cm⁻¹, 3.7 km/s, 22 ps, 2.7%; branch 3 at q = (1/15, 0, 0), ×4, 24 cm⁻¹, 4.2 km/s, 8.8 ps, 2.4%; branch 2 at q = (1/15, 0, 1/9), ×8, 18 cm⁻¹, 2.0 km/s, 17 ps, 2.0%; branch 3 at q = (1/15, 1/15, 0), ×4, 34 cm⁻¹, 4.2 km/s, 7.9 ps, 1.8%; branch 3 at q = (1/15, 1/15, 1/9), ×8, 39 cm⁻¹, 3.8 km/s, 4.9 ps, 1.8%; branch 2 at q = (1/15, 1/15, 1/9), ×8, 21 cm⁻¹, 2.1 km/s, 16 ps, 1.7%. The modes nearest Γ also stand for the longer waves that the mesh misses, so their shares, and those of the lowest frequencies, depend on the mesh. The four-phonon rates are sampled at random, so the lifetime and share of a mode that is scattered mostly that way can be far off.", "It would be 19% higher without four-phonon scattering, the same with one isotope of each element, and 2% lower by relaxation times, which treat every collision as resisting the flow. Tunnelling between modes gives 33% of it, or 0.50 W/(m K), which is left out of the shares of the heat above. Our own correction for the longest sound waves, which phono3py's mesh samples poorly, gives 6% of the conductivity. In grains of 100 nm, whose walls scatter every phonon, it is 1.42 W/(m K), or 93% as much. That includes 0.50 W/(m K) of tunnelling, which was calculated again with the walls' scattering added to the modes' widths. Of the heat in those grains, tunnelling aside, half is carried below 62 cm⁻¹ and nine tenths below 222, and the lowest three branches carry 55%. With tunnelling, the conductivity within such a grain is 1.64 W/(m K) along a, 1.64 along b and 0.98 along c. Tunnelling isn't calculated again for the mean values without four-phonon scattering and with one isotope of each element, but is held at 0.50 W/(m K).", "By the fitted force constants, the lowest optical mode at Γ is 59 cm⁻¹, moving the atoms mostly perpendicular to c, with 46% of its kinetic energy on Bi, 37% on Ag and 17% on F; and the lowest mode of the waves that double the cell, at Z, is 34 cm⁻¹, moving the atoms mostly perpendicular to c, with 86% of its kinetic energy on Bi and 14% on F. Under 40 cm⁻¹ the fit can be off by tens of cm⁻¹, and can hide a weak instability. A mode can be low because its atoms are heavy, so these shares needn't show which atom is held most loosely.", "At 300 K its phonons are strongly damped. Heat then also shifts their frequencies, which is left out, and can change the value by a third or more.", "A separate calculation of its harmonic spectrum, by frozen waves, found no imaginary mode at its own wavevectors."]}, "run_times": {"this_property": ["Drawing of randomly displaced supercells: 1 s on 4 vCPUs (Intel Xeon).", "r²SCAN single point, 112 runs: from 7 s (18 atoms, 12 k-points) to 24 s (30 atoms, 18 k-points) on 4 vCPUs (AMD EPYC), summing to 24 min.", "r²SCAN DFPT permittivity and Born charges with their ground state (6 atoms, 150 k-points, further k-points of its own for the field's response): 25 s on 4 vCPUs (AMD EPYC).", "phono3py and FourPhonon, phonon Boltzmann transport with three-phonon scattering and randomly sampled four-phonon processes, after a fit of force constants to given forces (6 atoms, 2,025 three-phonon q-points): 3.5 min on 16 vCPUs (AMD EPYC).", "Together these used 2.6 vCPU-hours."]}}